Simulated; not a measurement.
{"material": "Cu(001) on NbC(001) (rock salt structure)", "family": "metal films on conducting carbides and nitrides", "design": {"metal": "Cu(001)", "substrate": "NbC(001)"}, "interface": "Cu(001) on NbC(001) (rock salt structure)", "metal_structure": "fcc", "model": "A clean film on a clean face, at 0 K. It is strained to a common cell with at least six of its atoms to a layer, and never to a smaller one or a multiple of that, even where the two lattices match, so it usually meets the face at many different sites. The work of adhesion is the work to part them, or twice the metal's surface energy if that is less. The contact angle follows from it by the Young–Dupré equation.", "method": "r²SCAN+rVV10 with PAW at 450 eV, in the DFT code. The learned potential PET-MAD searched for the face's reconstruction and the film's placing, and DFT relaxed the lowest that it found, with the ceramic's lower half held and the film's outer layers rigid. There is no dipole correction. Each material's crystal and surface energy, and an insulator's band edges, were calculated once beforehand, and aren't among this design's timed runs.", "check_against_measurements": {"summary": "The work of adhesion was compared with published wetting, mostly read at second hand (Samsonov 1980, Xiao 1996, Nicholas 1998, Frage 2002, and others). Nearly all is of liquid drops, whose works were divided by 0.78, the median ratio of the liquids' measured tensions to the calculated surface energies. Only six pairs on these crystals were scored, too few for a verdict. Changes between Ag, Cu, Co and Ni on TiN were 0.89 J/m² off, against 1.68 for predicting none. The one change of substrate was 2.7 J/m² off, against a single doubtful angle for Co on ZrN, so the least change is supported only for a change of metal. On TiN and TiC, Ag, Cu, Co and Sn came out 0.5 to 1.2 J/m² too high. Pairs that reacted in the laboratory or were disputed were left out, though some are allowed here, such as Co on TiC. The angle was not scored, and the height is unchecked. Those six are all on the rock salt structure. Two that were found later, Cu on Mo₂C and Ag on Ti₂SnC, were missed by 0.1 and 0.2 J/m². The second was calculated to wet fully, so its value is just twice silver's surface energy. The other structures are unchecked, as are films of Sb, Bi and compounds.", "properties": {"work of adhesion": {"bar": "missed, with an error in a change of 1.30 J/m² where at most 0.45 was allowed, on 4 independent changes where 8 were needed", "least_change_taken_as_resolved": "1.5 J/m²"}}}, "work_of_adhesion_J_per_m2": 2.36, "work_to_part_J_per_m2": 2.36, "work_to_part_before_sides_relax_J_per_m2": 2.62, "work_to_part_by_PET_MAD_J_per_m2": 1.83, "given_back_as_sides_relax_J_per_m2": {"film": 0.19, "ceramic": 0.07}, "contact_angle_degrees": 80, "metal_surface_energy_J_per_m2": 2.02, "ceramic_surface_energy_mean_of_both_faces_J_per_m2": 1.97, "first_layer_above_highest_ceramic_atom_angstrom": 2.1, "first_layer_to_nearest_ceramic_atom": {"Cu–Nb": {"least_angstrom": 2.62, "mean_angstrom": 2.72, "film_atoms": 8, "film_atoms_near_the_least": 7, "near_means_within_angstrom": 0.35}, "Cu–C": {"least_angstrom": 2.01, "mean_angstrom": 2.46, "film_atoms": 8, "film_atoms_near_the_least": 5, "near_means_within_angstrom": 0.35}}, "in_the_top_angstrom_of_a_cell_of_the_bare_face": "1 C and 1 Nb", "area_angstrom2": 50.1, "film_principal_strains": [-0.0064, -0.0064], "angle_as_laid_between_film_shortest_in_plane_bond_and_face_shortest_repeat_degrees": 18.4, "k_mesh": [4, 4, 1], "structure_relaxed_by_PET_MAD": {"cell_angstrom": [[3.165, 6.329, 0.0], [-6.329, 3.165, 0.0], [0.0, 0.0, 25.391]], "elements": ["Nb", "Nb", "Nb", "Nb", "Nb", "C", "C", "C", "C", "C", "Nb", "Nb", "Nb", "Nb", "Nb", "C", "C", "C", "C", "C", "Nb", "Nb", "Nb", "Nb", "Nb", "C", "C", "C", "C", "C", "Nb", "Nb", "Nb", "Nb", "Nb", "C", "C", "C", "C", "C", "Cu", "Cu", "Cu", "Cu", "Cu", "Cu", "Cu", "Cu", "Cu", "Cu", "Cu", "Cu", "Cu", "Cu", "Cu", "Cu", "Cu", "Cu", "Cu", "Cu", "Cu", "Cu", "Cu", "Cu", "Cu", "Cu", "Cu", "Cu", "Cu", "Cu", "Cu", "Cu"], "positions_angstrom": [[-1.583, 4.746, 5.676], [-1.583, 7.911, 5.676], [-4.747, 4.746, 5.676], [1.582, 4.746, 5.676], [-1.583, 1.582, 5.676], [-3.165, 6.328, 5.5], [3.164, 6.328, 5.5], [-0.001, 3.163, 5.5], [-0.001, 6.328, 5.5], [-3.165, 3.163, 5.5], [-3.164, 3.164, 7.774], [-3.164, 6.329, 7.774], [0.0, 0.0, 7.774], [0.0, 3.164, 7.774], [0.0, 6.329, 7.774], [-1.582, 4.747, 7.774], [-1.582, 7.911, 7.774], [-4.747, 4.747, 7.774], [1.582, 4.747, 7.774], [-1.582, 1.582, 7.774], [-1.596, 4.724, 9.979], [-1.57, 7.938, 9.978], [-4.72, 4.737, 9.977], [1.584, 4.748, 9.96], [-1.609, 1.598, 9.98], [-3.153, 6.338, 10.011], [-0.008, 0.012, 10.012], [0.007, 3.153, 10.012], [-0.012, 6.32, 10.012], [-3.166, 3.164, 10.072], [-3.168, 3.169, 12.224], [-3.146, 6.379, 12.117], [-6.376, 3.191, 12.118], [0.044, 3.145, 12.118], [-0.024, 6.287, 12.119], [-1.553, 4.736, 12.407], [-1.618, 7.923, 12.41], [-4.737, 4.782, 12.405], [1.58, 4.75, 12.247], [-1.594, 1.552, 12.406], [-0.005, 9.514, 14.844], [0.836, 7.266, 14.422], [-3.187, 11.09, 14.454], [-2.245, 8.663, 14.422], [-1.598, 6.352, 14.446], [2.228, 10.373, 14.406], [-4.75, 7.926, 14.253], [-0.874, 11.744, 14.411], [0.796, 11.173, 16.339], [1.648, 8.71, 16.342], [-2.386, 12.719, 16.216], [-1.669, 10.317, 16.339], [-0.815, 7.855, 16.341], [0.031, 5.556, 16.217], [-3.968, 9.47, 16.223], [-3.22, 7.138, 16.216], [-0.01, 9.515, 18.11], [0.781, 7.142, 18.11], [-3.175, 11.097, 18.11], [-2.384, 8.724, 18.11], [-1.592, 6.351, 18.11], [2.363, 10.306, 18.11], [-4.757, 7.933, 18.11], [-0.801, 11.889, 18.11], [0.781, 11.098, 19.891], [1.572, 8.724, 19.891], [-2.384, 12.68, 19.891], [-1.592, 10.306, 19.891], [-0.801, 7.933, 19.891], [-0.01, 5.56, 19.891], [-3.966, 9.515, 19.891], [-3.175, 7.142, 19.891]]}, "structure_relaxed_by_DFT": {"cell_angstrom": [[3.165, 6.329, 0.0], [-6.329, 3.165, 0.0], [0.0, 0.0, 25.391]], "elements": ["Nb", "Nb", "Nb", "Nb", "Nb", "C", "C", "C", "C", "C", "Nb", "Nb", "Nb", "Nb", "Nb", "C", "C", "C", "C", "C", "Nb", "Nb", "Nb", "Nb", "Nb", "C", "C", "C", "C", "C", "Nb", "Nb", "Nb", "Nb", "Nb", "C", "C", "C", "C", "C", "Cu", "Cu", "Cu", "Cu", "Cu", "Cu", "Cu", "Cu", "Cu", "Cu", "Cu", "Cu", "Cu", "Cu", "Cu", "Cu", "Cu", "Cu", "Cu", "Cu", "Cu", "Cu", "Cu", "Cu", "Cu", "Cu", "Cu", "Cu", "Cu", "Cu", "Cu", "Cu"], "positions_angstrom": [[-1.583, 4.746, 5.676], [-1.583, 7.911, 5.676], [-4.747, 4.746, 5.676], [1.582, 4.746, 5.676], [-1.583, 1.582, 5.676], [-3.165, 6.328, 5.5], [3.164, 6.328, 5.5], [-0.001, 3.163, 5.5], [-0.001, 6.328, 5.5], [-3.165, 3.163, 5.5], [-3.164, 3.164, 7.774], [-3.164, 6.329, 7.774], [0.0, 0.0, 7.774], [0.0, 3.164, 7.774], [0.0, 6.329, 7.774], [-1.582, 4.747, 7.774], [-1.582, 7.911, 7.774], [-4.747, 4.747, 7.774], [1.582, 4.747, 7.774], [-1.582, 1.582, 7.774], [-1.598, 4.724, 9.972], [-1.564, 7.933, 9.97], [-4.724, 4.731, 9.971], [1.584, 4.748, 9.959], [-1.605, 1.598, 9.97], [-3.154, 6.337, 10.023], [-0.006, 0.01, 10.024], [0.008, 3.156, 10.024], [-0.008, 6.321, 10.025], [-3.164, 3.165, 10.056], [-3.164, 3.163, 12.188], [-3.138, 6.373, 12.127], [-6.371, 3.192, 12.129], [0.046, 3.138, 12.128], [-0.027, 6.285, 12.13], [-1.554, 4.729, 12.331], [-1.61, 7.926, 12.34], [-4.728, 4.775, 12.333], [1.583, 4.748, 12.203], [-1.596, 1.555, 12.338], [-0.012, 9.508, 14.821], [0.835, 7.28, 14.4], [-3.184, 11.094, 14.45], [-2.242, 8.672, 14.412], [-1.596, 6.36, 14.45], [2.208, 10.371, 14.382], [-4.754, 7.923, 14.209], [-0.864, 11.73, 14.395], [0.792, 11.161, 16.308], [1.636, 8.71, 16.311], [-2.4, 12.722, 16.164], [-1.66, 10.318, 16.313], [-0.815, 7.864, 16.315], [0.032, 5.566, 16.165], [-3.958, 9.465, 16.171], [-3.225, 7.124, 16.17], [-0.013, 9.511, 18.054], [0.778, 7.138, 18.054], [-3.177, 11.094, 18.054], [-2.386, 8.72, 18.054], [-1.595, 6.347, 18.054], [2.36, 10.302, 18.054], [-4.76, 7.929, 18.054], [-0.804, 11.885, 18.054], [0.778, 11.094, 19.834], [1.569, 8.72, 19.834], [-2.386, 12.676, 19.834], [-1.595, 10.303, 19.834], [-0.804, 7.929, 19.834], [-0.013, 5.556, 19.834], [-3.968, 9.511, 19.834], [-3.177, 7.138, 19.834]]}, "run_times": ["search of a film's placings with PET-MAD (72 atoms): 54 s on 16 vCPUs (AMD EPYC).", "r²SCAN+rVV10 relaxation of a slab, 5 runs (32 to 72 atoms): 37 to 143 s each on 16 vCPUs (AMD EPYC, Intel Xeon)."]}